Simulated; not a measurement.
{"formula": "NaHgAlCl4", "space_group": "P2_1/m", "property": "Bader charges", "method": {"name": "r²SCAN+rVV10, with Bader's analysis of the density", "program": "our DFT code", "known_error": "In our tests on over 100 crystals, our DFT code's and VASP's mean charges of an element differed by 0.01 e in the median, and by about 0.3 e at most, in perchlorates, where our DFT code's match a calculation with all the electrons."}, "notes": ["A Bader charge is not an oxidation state: in a salt it's usually smaller, and in an alloy it also counts how the atoms share the space.", "Our own script averages the atoms' charges, and gives any maximum of the density on a bond between two like atoms of a non-metal or metalloid to those atoms.", "The values leave out spin–orbit coupling.", "The remaining notes are on the crystal's structure and ground state.", "The gap of a halide in r²SCAN+rVV10 is typically 25 to 35% too narrow, by our tests."], "caution": "The crystal's structure or ground state is in some doubt; see the notes after the results.", "structure": {"cell": {"a": 6.728, "b": 6.779, "c": 9.069, "beta": 100.81}, "sites": [["Na", "2e", 0.1903, 0.25, 0.4369], ["Hg", "2e", 0.8789, 0.25, 0.9564], ["Al", "2e", 0.6637, 0.25, 0.3367], ["Cl", "2e", 0.3799, 0.25, 0.1872], ["Cl", "2e", 0.6092, 0.25, 0.5641], ["Cl", "4f", 0.149, 0.499, 0.6875]], "relaxed_in": "r²SCAN+rVV10", "starting_structure": "a calculated one from the Alexandria database"}, "values": {"mean_charges_e": {"Na": 0.9, "Hg": 0.03, "Al": 2.46, "Cl": -0.84}, "mean_basin_volumes_Å3": {"Na": 9.8, "Hg": 43.3, "Al": 4.5, "Cl": 34.0}}, "ground_state": {"method": "r²SCAN+rVV10", "program": "our DFT code", "energy_above_hull_meV_per_atom": 78, "magnetic_order": "none"}, "notes_on_the_results": {"notes": ["The basins leave out 5% of the cell, where the density is under 0.001 electrons per bohr³.", "The remaining notes are on the crystal's structure and ground state.", "The crystal's relaxation moved far from the starting structure."]}, "run_times": {"this_property": ["Our DFT code, r²SCAN+rVV10 single point with Bader charges (14 atoms, 96 k-points): 6 s on 16 vCPUs (AMD EPYC)."]}}